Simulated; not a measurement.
{"formula": "Ba2Cu2ZrS5", "space_group": "C2/m", "property": "band gap under pressure", "method": {"name": "r²SCAN, from cells of slightly less and more volume with the shape and atoms relaxed, at 0 K", "program": "dft", "known_error": "In our tests of r²SCAN on nine mostly stiff crystals without moments, the gap's dE/d ln V was on average 1.0 eV from the measured one and its dE/dP 7 meV per GPa, though a soft crystal's error per GPa can be many times that."}, "notes": ["The remaining notes are on the crystal's structure and ground state.", "r²SCAN puts Cu's and Ag's filled d levels too high, so such a compound's gap is typically 0.6 to 1.1 eV too narrow, and can close."], "values": {"gap_slope_with_pressure_meV_per_GPa": -36.5, "gap_slope_with_log_volume_eV": 2.18, "least_direct_gap_slope_with_log_volume_eV": 1.7, "hydrostatic_bulk_modulus_GPa": 59.6}, "structure": {"cell": {"a": 13.687, "b": 3.954, "c": 9.175, "beta": 116}, "sites": [["Ba", "4i", 0.1784, 0, 0.701], ["Cu", "4i", 0.4496, 0, 0.7099], ["Zr", "2a", 0, 0, 0], ["S", "2d", 0, 0.5, 0.5], ["S", "4i", 0.1423, 0, 0.2995], ["S", "4i", 0.3906, 0, 0.0547]], "relaxed_in": "r²SCAN", "starting_structure": "a calculated one, made by putting other elements into a structure from the Materials Project or the Crystallography Open Database and relaxing it with the learned potential PET-OMat"}, "ground_state": {"method": "r²SCAN", "program": "dft", "energy_above_hull_meV_per_atom": 0, "band_gap_eV": 0.33, "magnetic_order": "none"}, "notes_on_the_results": {"notes": ["With 1% less and more volume (steps of 0.01 in ln V), and the shape and atoms relaxed, the pressure changes by +0.61 and −0.58 GPa, which is a bulk modulus of 59.6 GPa. Each 1% of volume changes a by 0.33%, b by 0.28% and c by 0.37%, and the angles too.", "The r²SCAN gap changes by −22 meV when squeezed and by +22 meV when stretched, so dE/d ln V is 2.18 eV and dE/dP is −36.5 meV per GPa.", "The least direct gap changes by −17 meV when squeezed and by +17 meV when stretched, so its dE/d ln V is 1.70 eV and its dE/dP is −28.5 meV per GPa."]}, "run_times": {"this_property": ["r²SCAN relaxation in a fixed cell, 9 runs (10 atoms, 200 k-points): from 8 s (1 step) to 22 s (4 steps) on 16 vCPUs (AMD EPYC), summing to 2.2 min.", "r²SCAN single point with band energies, 3 runs (10 atoms, 108 k-points, bands at 61 k-points): 20 s each on 4 vCPUs (AMD EPYC), summing to 60 s.", "Together these used 39 vCPU-minutes."]}}